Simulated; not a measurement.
{"formula": "MoTe2", "space_group": "P2_1/m", "property": "core-level shift in X-ray photoemission", "of": {"line": "Mo 3d", "reference": "molybdenum, in space group 229"}, "method": {"name": "r²SCAN without spin–orbit coupling, with a core electron lifted to the Fermi level on one atom in a supercell of 48 atoms, and the valence electrons relaxed (ΔSCF). Our own script subtracts the reference crystal's result", "program": "VASP 6.6.1", "known_error": "In our tests on 43 lines of metals it missed the measured shifts by 0.3 eV on average, and Pd's and Pt's in intermetallics were about 0.6 too high."}, "notes": ["The sites of Mo are numbered as the structure lists them, and a value without a site is the mean over its atoms.", "A positive shift is a higher binding energy than the reference's. The initial-state part is from the level's depth in the ground state, and the screening part is positive where the hole is screened less well than in the reference. Satellites, vibrations and surfaces are left out.", "The level's depth is from the crystal's own cell, and the screening part from two runs of the supercell with the same settings, with the hole and without. There the hole's atom is a species of its own, and the others may have softer PAW files.", "The reference was calculated at its measured structure."], "values": {"binding_energy_from_the_fermi_level_eV": 227.8, "binding_energy_shift_eV": -0.1, "initial_state_part_eV": 0.06, "screening_part_eV": -0.16, "binding_energy_from_the_fermi_level_by_site_eV": {"Mo1": 227.81, "Mo2": 227.79}, "binding_energy_shift_by_site_eV": {"Mo1": -0.09, "Mo2": -0.11}, "initial_state_part_by_site_eV": {"Mo1": 0.07, "Mo2": 0.05}, "screening_part_by_site_eV": {"Mo1": -0.16, "Mo2": -0.16}, "counted_from": "the Fermi level", "reference_counted_from": "the Fermi level"}, "structure": {"cell": {"a": 6.321, "b": 3.493, "c": 14.178, "beta": 92.65}, "sites": [["Mo", "2e", 0.1791, 0.25, 0.4929], ["Mo", "2e", 0.6807, 0.25, 0.0074], ["Te", "2e", 0.0838, 0.25, 0.1022], ["Te", "2e", 0.4078, 0.25, 0.8549], ["Te", "2e", 0.5614, 0.25, 0.3976], ["Te", "2e", 0.9356, 0.25, 0.645]], "relaxed_in": "r²SCAN+rVV10", "starting_structure": "a calculated one from the Materials Project"}, "ground_state": {"method": "r²SCAN+rVV10", "program": "our DFT code", "energy_above_hull_meV_per_atom": 15, "magnetic_order": "none"}, "notes_on_the_results": {"notes": ["The remaining notes are on the crystal's structure and ground state.", "The crystal lies 15 meV per atom above another structure of this formula, a measured one (COD 9009147) in space group P6_3/mmc."]}, "run_times": {"this_property": ["VASP, r²SCAN ground state with its core levels, 2 runs: 26 s (1 atom, 24×24×24 k-mesh) and 3.0 min (12 atoms, 288 k-points) on 16 vCPUs (AMD EPYC).", "VASP, r²SCAN ΔSCF core-level binding energy from a ground state and a core-hole run, 3 runs: from 4.3 min (27 atoms, 4×4×4 k-mesh) to 22 min (48 atoms, 24 k-points) on 16 vCPUs, summing to 42 min.", "Together these used 12 vCPU-hours.", "Its runs, timed or not, include those on its reference."]}}